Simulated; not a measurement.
{"formula": "Rb2AgAlAs2", "space_group": "Ibam", "property": "band gap", "method": {"name": "HSE06, without phonons or spin–orbit coupling, but for the values that name the coupling", "program": "dft", "known_error": "In our tests on 80 compounds of Cu or Ag, HSE06 missed the measured gap by 0.35 eV on average, and was usually too narrow."}, "notes": ["Coordinates of k are in the reciprocal axes of the conventional cell."], "values": {"band_gap_eV": 1.38, "gap_type": "indirect", "valence_top_at": "zone-boundary point k = (0, 1, 0)", "conduction_bottom_at": "Γ", "least_direct_gap_eV": 1.43, "least_direct_gap_at": "Γ", "band_gap_with_spin_orbit_eV": 1.37}, "structure": {"cell": {"a": 6.352, "b": 16.022, "c": 6.258}, "sites": [["Rb", "8j", 0.2173, 0.1749, 0], ["Ag", "4a", 0, 0, 0.25], ["Al", "4b", 0.5, 0, 0.25], ["As", "8j", 0.2111, 0.409, 0]], "relaxed_in": "r²SCAN+rVV10", "starting_structure": "a calculated one from the Alexandria database"}, "ground_state": {"method": "r²SCAN+rVV10", "program": "dft", "energy_above_hull_meV_per_atom": 27, "band_gap_eV": 1.08, "magnetic_order": "none"}, "notes_on_the_results": {"notes": ["The gap with spin–orbit coupling is HSE06's, less the 0.01 eV that the coupling takes from the gap in r²SCAN on this structure."]}, "run_times": {"this_property": ["HSE06 single point with band energies (12 atoms, 64 k-points, bands at 5 k-points): 34 s on 16 vCPUs (Intel Xeon).", "r²SCAN single point, 2 runs (12 atoms): 14 s (32 k-points) and 20 s (120 k-points) on 4 vCPUs (Intel Xeon).", "r²SCAN single point with band energies, 2 runs (12 atoms, 32 k-points): 14 s (bands at 8 k-points) and 27 s (bands at 47 k-points) on 4 vCPUs (Intel Xeon).", "r²SCAN+SOC single point with band energies (12 atoms, 32 k-points, with a search for the band edges over many further k-points): 24 s on 16 vCPUs (Intel Xeon).", "Together these used 20 vCPU-minutes.", "Of these, the runs added for a study of the band edges with spin–orbit coupling (methods run: r²SCAN, r²SCAN+SOC) used 11 vCPU-minutes.", "A calculation may also rest on runs that weren't added for it."]}}